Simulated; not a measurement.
{"formula": "Ba3CrSn2O9", "space_group": "C2/m", "property": "electric field gradients and quadrupole couplings", "method": {"name": "r²SCAN+U (U = 1 eV on Cr)", "program": "dft", "known_error": "In our tests on 74 crystals, none a known magnet or with a U, 83 quadrupole couplings lay typically 10% from the measured ones, but small ones can be far off, and in four salts with nearly degenerate d orbitals Fe's Mössbauer splittings were mostly 1.6 to 3 times too large."}, "notes": ["The gradients are for atoms at rest. Vzz is the tensor's principal value of largest size. A coupling is the size of eQVzz/h, for the isotope's tabulated quadrupole moment Q (Stone, IAEA, INDC(NDS)-0833, 2021). A site's number counts its element's sites in the structure's order.", "Spin–orbit coupling is left out, which can move the gradients at and beside Sn. In our tests it moved some heavy elements' by next to nothing, and Bi's in Bi₂Se₃ by over half.", "The gradients are those of the magnetic state, whose order, uneven filling of the orbitals or slight distortion can give a site a gradient or an asymmetry that the structure's symmetry forbids. Where it makes a site's atoms differ, the largest is given. An NQR line leaves out the hyperfine field of that order, which would split it.", "The remaining notes are on the crystal's structure and ground state.", "r²SCAN+U can choose the wrong magnetic order, or give one to a crystal that really has none.", "With a U, an order of the d orbitals can distort a crystal far more than it really does."], "caution": "The crystal's structure or ground state is in some doubt; see the notes after the results.", "structure": {"cell": {"a": 9.989, "b": 5.724, "c": 7.039, "beta": 90.59}, "sites": [["Ba", "2a", 0, 0, 0], ["Ba", "4i", 0.3322, 0, 0.6633], ["Cr", "2c", 0, 0, 0.5], ["Sn", "4i", 0.3335, 0, 0.1722], ["O", "2b", 0, 0.5, 0], ["O", "4e", 0.25, 0.25, 0], ["O", "4i", 0.1665, 0, 0.3399], ["O", "8j", 0.0775, 0.2393, 0.6597]], "relaxed_in": "r²SCAN+U (U = 1 eV on Cr)", "starting_structure": "a calculated one, made by putting other elements into a structure from the Materials Project or the Crystallography Open Database and relaxing it with the learned potential PET-OMat"}, "values": {"sites": {"Ba1": {"Vzz_1e21_V_per_m2": 1.4, "asymmetry": 0.62, "isotope": "137Ba", "quadrupole_coupling_size_MHz": 7.99, "highest_NQR_line_MHz": 4.24}, "Ba2": {"Vzz_1e21_V_per_m2": 3.21, "asymmetry": 0.08, "isotope": "137Ba", "quadrupole_coupling_size_MHz": 18.3, "highest_NQR_line_MHz": 9.17}, "Cr": {"Vzz_1e21_V_per_m2": -7.81, "asymmetry": 0.08, "isotope": "53Cr", "quadrupole_coupling_size_MHz": 28.3, "highest_NQR_line_MHz": 14.2}, "Sn": {"Vzz_1e21_V_per_m2": -2.28, "asymmetry": 0.13}, "O1": {"Vzz_1e21_V_per_m2": 11.2, "asymmetry": 0.01, "Vzz_axis": "towards a neighbouring Sn", "isotope": "17O", "quadrupole_coupling_size_MHz": 6.94, "highest_NQR_line_MHz": 2.08}, "O2": {"Vzz_1e21_V_per_m2": 10.7, "asymmetry": 0.04, "Vzz_axis": "towards a neighbouring Sn", "isotope": "17O", "quadrupole_coupling_size_MHz": 6.64, "highest_NQR_line_MHz": 1.99}, "O3": {"Vzz_1e21_V_per_m2": 10.9, "asymmetry": 0.0, "Vzz_axis": "along its bonds to Cr and Sn", "isotope": "17O", "quadrupole_coupling_size_MHz": 6.74, "highest_NQR_line_MHz": 2.02}, "O4": {"Vzz_1e21_V_per_m2": 9.37, "asymmetry": 0.43, "Vzz_axis": "along its bonds to Cr and Sn", "isotope": "17O", "quadrupole_coupling_size_MHz": 5.8, "highest_NQR_line_MHz": 1.68}}}, "ground_state": {"method": "r²SCAN+U", "program": "dft", "energy_above_hull_meV_per_atom": 55, "magnetic_order": "antiferromagnetic"}, "notes_on_the_results": {"notes": ["By Löwdin's projections, O1's p orbital along the axis of Vzz holds 1.52 electrons, and the two across it 1.78 each on average; O2's p orbital along the axis of Vzz holds 1.52 electrons, and the two across it 1.78 each on average; O3's p orbital along the axis of Vzz holds 1.51 electrons, and the two across it 1.76 each on average. These counts move charge from anions to cations, so they compare only between sites with like neighbours, and to about 0.03 electron. In our tests such counts followed large changes of a gradient, but not always those of about 10%.", "The remaining notes are on the crystal's structure and ground state.", "The crystal's relaxation began in space group P-3m1 with 15 atoms in the primitive cell, and didn't keep that symmetry.", "The electrons with a U may settle in several states, and this is the lowest that a search found in this cell.", "In our tests on oxides of tetravalent or pentavalent Cr, so narrow a gap in r²SCAN with a U was typically a quarter of HSE06's. So it may be several times too narrow, though the only one that we could set against measurement was too wide."]}, "run_times": {"this_property": ["r²SCAN+U single point with electric field gradients (30 atoms, 120 k-points, spin-polarised): 66 s on 16 vCPUs (AMD EPYC).", "r²SCAN+U single point (30 atoms, 120 k-points, spin-polarised): 66 s on 16 vCPUs (AMD EPYC).", "Together these used 35 vCPU-minutes."]}}